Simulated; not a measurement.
{"film": "amorphous In–Zn oxide (In:Zn = 1:3)", "defect": "one H in an oxygen vacancy", "method": "Plane-wave PAW DFT in VASP 6.6.1, with the potentials In_d, Ga_d_GW, Zn, O and H, at 450 eV, in a periodic amorphous cell of about 72 metal atoms, made self-consistent at the one k-point (¼, ¼, ¼). Each run begins with a rough one in PBEsol, which in a charged cell gives a BRMIX warning, as it starts from neutral atoms. Every run is a single point at a structure that r²SCAN relaxed in our DFT code, in a cell that a learned potential had quenched. A defect's structure is a minimum from a search about one site. It needn't be the lowest there, nor its charge the stable one. The cell has one defect for about 100 O, and a uniform background cancels any charge. Its O are matched to the perfect film's by the least movement, which also names any vacant site, and a distance from the defect is from the nearest of that site and its H. r²SCAN and LAK are meta-GGAs, and HSE06 is a screened hybrid. A shift is a core electron's binding energy, as XPS sees it, less its element's mean in the perfect cell. An initial-state shift has no hole, and is that of the depth of r²SCAN's 1s level, for the metals too. A shift with the hole comes from the cost in total energy of taking an electron from one atom's O 1s, In 3d, Ga 2p or Zn 2p shell and out of the cell, while the valence electrons relax, without spin, and the atoms and the other core electrons are held. That cost less the 1s level's depth is set against its mean over eight O, or two atoms of that metal, drawn at random from the perfect cell, and the difference is added to the initial-state shift. A defect's cell is aligned with the perfect one on the levels of the half of the atoms that lie furthest from the defect. The atoms described are any hydroxyl's O, the nearest metal to any H on metal and, where electrons are trapped, the nearby metal or pair of metals whose spheres gain most s electrons in r²SCAN. Beside an H, those must also match the metals that hold the electrons in our DFT code. If that leaves no O or no metal, the most changed one is added, which is that within 4 Å whose 1s level the defect moves most, up or down. In, Ga and Zn count as bonded to O within 2.65, 2.35 and 2.5 Å, and to H within 2.45, 2.2 and 2.25, and H to O within 1.3.", "film's_making": "The film is modelled by 7 cubic, periodic and stoichiometric cells of 153 atoms, with no surface and no hydrogen of their own. A learned potential cooled each from a melt, at 30 K/ps from 1,900 to 700 K, at no pressure. Most compositions were cooled more slowly, but those like this one then tend to crystallise. 3 more of this film's cells were dropped for beginning to crystallise. r²SCAN relaxed the cells to zero pressure, though a cube keeps a shear stress of about 1 GPa, and aged them: it put a vacancy (neutral, and +2) or a proton at each O, or a hydride beside each metal atom, relaxed, undid that and relaxed again, and kept any form that was over 0.04 eV lower with no O–O or metal–metal bond. A wider search can still find lower ones. A sputtered or ALD film isn't made so, and its structure may differ.", "known_errors": "An initial-state shift can have the wrong sign beside a defect: in our first 450 or so defects, r²SCAN's hole added 0.4 to 1.0 eV at a hydroxyl, and took 0.3 to 1.0 eV from a metal with trapped electrons, 0.2 ± 0.1 from a hydride's metal and 0.1 ± 0.2 from an O beside a vacancy. Beside a charged defect that was alone, with no free carriers, the shifts would be roughly 0.2 eV higher for each positive charge and lower for each negative one, which can be 100% of them, and that isn't added. The few drawn atoms leave the zero of the shifts with a hole unsure by about 0.04 eV, or 8% of a shift of 0.5 eV. In five defects' cells, a cutoff of 600 eV or four k-points moved r²SCAN's shifts by at most 0.01 eV, or 2% of their mean size. Between gases, such shifts were within about 5% of those of PySCF with all electrons, though each metal had only two or three gases. No larger cell was tried, and no second code has repeated a film.", "lab_check": "Against hydroxyls' measured O 1s shifts in eight crystalline hydroxides and oxyhydroxides, r²SCAN's were 14% (0.16 eV) off on average, mostly too small, which passes our bar of 25%. LAK's and HSE06's were 12% off. In amorphous InGaZnO₄, ZnGa₂O₄ and ZnAl₂O₄, seven separations of O 1s from a metal's line, less the same in that metal's own oxide, were 92% (0.23 eV) off in r²SCAN, which misses that bar, though the sources themselves scatter by 0.1 to 0.3 eV. The shifts of metal–metal bonds in GaSe and InSe had the right sign and were 33% too small, but are too few for a test. No shift at a vacancy or a hydride was checked.", "series": "XPS shifts: single H atoms in oxygen vacancies in amorphous In–Zn oxide (In:Zn = 1:3)", "cell": {"name": "cell 7, site 129", "atoms_with_no_defect": "In18 Zn54 O81", "side_Å": 12.42, "film's_density_g/cm³": 6.03}, "charge": "+1", "hydrogen_is": "H on metal", "metals_about_the_vacant_site_in_the_perfect_film": "InZn3", "atoms_within_4_Å_of_the_defect_or_described_below,_by_their_numbers_in_this_cell,_xyz_in_Å": "the vacant site: 0.27 -0.01 -0.03; H 152: 0.00 0.00 0.00; Zn 57: -0.08 0.10 1.76; Zn 32: -1.12 -1.32 -0.45; In 8: -0.09 2.33 -0.25; Zn 36: 2.26 -1.44 -0.51; O 117: 0.64 2.02 1.78; O 120: -0.86 -1.74 1.97; O 141: -0.55 -1.32 -2.41; O 95: 2.30 -0.37 -2.09; O 126: -0.17 1.83 -2.30; Zn 59: 0.62 0.11 -2.99; O 116: -3.01 -0.75 -0.37; O 91: -2.28 2.15 -0.05; O 89: 1.48 -0.70 2.81; O 142: 2.09 2.63 -0.39; Zn 64: 3.14 1.21 -1.15; O 151: 3.62 -0.17 0.22; O 79: 1.97 -2.83 0.71; O 144: -0.74 -3.28 -0.61; O 110: -1.73 0.93 2.81; In 10: 0.84 -2.76 2.68; In 7: 3.44 -0.60 2.23", "atoms": [{"line": "O 1s of atom 95", "is": "the most changed O within 4 Å", "neighbours_(and_how_many_O_each_metal_has)": "Zn at 1.91 Å (3 O), Zn at 1.97 Å (4 O), Zn at 2.02 Å (4 O), Zn at 2.03 Å (4 O)", "from_the_defect_Å": 2.91, "in_the_perfect_film": "Zn at 1.96 Å (4 O), Zn at 1.96 Å (4 O), Zn at 2.00 Å (4 O), Zn at 2.01 Å (4 O)", "moved_from_there_Å": 0.09, "initial-state_shift_in_r²SCAN_eV": 0.28, "of_which_the_change_from_the_perfect_film_eV": 0.37, "shift_with_the_hole_eV": {"r²SCAN": 0.31, "LAK": 0.28, "HSE06": 0.28}}, {"line": "Zn 2p of atom 57", "is": "the nearest metal to an H on metal", "neighbours": "O at 2.01, 2.04, 2.05 and 2.13 Å; H at 1.76 Å; nearest metal Zn at 2.78 Å", "from_the_defect_Å": 1.76, "in_the_perfect_film": "O at 1.96, 2.03, 2.03, 2.09 and 2.13 Å; nearest metal Zn at 2.74 Å", "moved_from_there_Å": 0.15, "initial-state_shift_in_r²SCAN_eV": 0.41, "of_which_the_change_from_the_perfect_film_eV": 0.82, "shift_with_the_hole_eV": {"r²SCAN": 0.16, "LAK": 0.12, "HSE06": 0.13}}], "other_atoms_within_4_Å": {"columns": "the atom (and its neighbours), its distance from the defect in Å, its initial-state shift in r²SCAN, and the change in that from the perfect film, in eV", "rows": ["Zn 32 (4 O and 1 H, was 4 O) 1.78 0.37 0.75", "In 8 (5 O and 1 H, was 6 O) 2.34 0.41 0.41", "Zn 36 (3 O, was 4 O) 2.50 1.20 0.96", "O 117 (In3Zn) 2.75 0.18 0.29", "O 120 (InZn3, was InZn2) 2.77 -0.33 0.28", "O 141 (Zn4) 2.80 -0.18 0.19", "O 126 (InZn3) 2.95 0.33 0.18", "Zn 59 (4 O) 2.98 -0.47 0.19", "O 116 (In2Zn2) 3.13 0.27 0.03", "O 91 (In2Zn2) 3.13 0.00 0.06", "O 89 (In2Zn2) 3.17 0.23 0.12", "O 142 (In3Zn) 3.23 0.28 0.13", "Zn 64 (4 O) 3.31 0.04 0.13", "O 151 (InZn3) 3.37 0.05 0.18", "O 79 (InZn3) 3.38 0.50 0.30", "O 144 (Zn5) 3.42 0.01 0.06", "O 110 (InZn3) 3.43 0.12 0.06", "In 10 (5 O) 3.91 -0.01 0.17", "In 7 (4 O) 3.94 0.28 0.06"]}, "initial-state_shifts_in_r²SCAN_of_the_cell's_80_O": {"mean_change_from_the_perfect_film_of_the_13_within_4_Å_eV": 0.17, "greatest_eV": {"here": 0.71, "at_the_same_sites_in_the_perfect_film": 0.6}, "number_over_+0.8_eV": {"here": 0, "at_the_same_sites_in_the_perfect_film": 0}}, "rough_addition_to_the_shifts_beside_the_defect_if_it_were_alone,_with_no_background_or_free_carriers,_as_a_point_charge_in_the_film's_calculated_static_permittivity_eV": 0.2, "mean_seconds_for_one_hole_on_16_vCPUs,_with_the_last_two_starting_from_r²SCAN's_orbitals": {"the start in PBEsol": 134, "r²SCAN": 250, "LAK": 350, "HSE06": 1453}, "run_times": ["r²SCAN ground state, with core levels and field gradients, in VASP, 2 runs (153 atoms): 355 to 589 s each on 16 vCPUs (AMD EPYC, Intel Xeon).", "single points with a core hole in r²SCAN, then LAK, then HSE06, in VASP, 2 runs (153 atoms): 2,151 to 2,228 s each on 16 vCPUs (Intel Xeon).", "LAK ground state, with core levels and field gradients, in VASP (153 atoms): 427 s on 16 vCPUs (AMD EPYC).", "HSE06 ground state, with core levels and field gradients, in VASP (153 atoms): 2,007 s on 16 vCPUs (Intel Xeon)."]}